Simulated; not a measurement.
{"formula": "Rb2PbZnF6", "space_group": "Fm-3m", "property": "spin–orbit splittings at the band edges", "method": {"name": "r²SCAN with spin–orbit coupling", "program": "dft", "known_error": "In our tests on 11 semiconductors with no atom heavier than tellurium, r²SCAN's split-off energies were typically 5% under the measured ones (in Carrier and Wei, arXiv:cond-mat/0403409), while its gaps are usually too narrow, and its spin splittings have had only one test against measurement (Sakano et al., arXiv:1205.3005)."}, "notes": ["The bands, and so the gap, were made self-consistent with spin–orbit coupling, with no atom moved.", "The crystal has an inversion, which with time reversal keeps every level twofold, so no band's spins are split.", "The remaining notes are on the crystal's structure and ground state.", "Without spin–orbit coupling, the gap in r²SCAN of a halide of Tl or Pb is typically about 10% too narrow.", "With spin–orbit coupling a gap in r²SCAN is usually too narrow, so it needn't be nearer the real one than the gap without."], "values": {"r²SCAN_gap_without_the_coupling_eV": 4.47, "r²SCAN_gap_with_the_coupling_eV": 4.07, "valence_top_at": "X", "conduction_bottom_at": "L", "valence_spin_splitting_meV": 0, "valence_spin_splitting_coefficient_α_eV_Å": 0, "conduction_spin_splitting_meV": 0, "conduction_spin_splitting_coefficient_α_eV_Å": 0}, "structure": {"cell": {"a": 8.863}, "sites": [["Rb", "8c", 0.25, 0.25, 0.25], ["Pb", "4a", 0, 0, 0], ["Zn", "4b", 0.5, 0.5, 0.5], ["F", "24e", 0.2711, 0, 0]], "relaxed_in": "r²SCAN", "starting_structure": "a calculated one from the Alexandria database"}, "ground_state": {"method": "r²SCAN", "program": "dft", "energy_above_hull_meV_per_atom": 25, "magnetic_order": "none"}, "notes_on_the_results": {"notes": ["Without the coupling, neither edge is a threefold level that lies clear of the other bands, so no split-off energy is given."]}, "run_times": {"this_property": ["r²SCAN+SOC single point with band energies (10 atoms, 4×4×4 k-mesh, with a search for the band edges over many further k-points): 4 s on 16 vCPUs (Intel Xeon)."]}}